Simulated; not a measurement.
{"formula": "NiCu5In2", "space_group": "P4/mmm", "property": "plasma frequency and Fermi velocity", "method": {"name": "r²SCAN", "program": "The DFT code and BoltzTraP2 26.3.1", "known_error": "In our tests on 28 metals, its plasma frequencies missed the measured ones by 13% in the median and were mostly too high, most of all in the magnets Fe and FeSn, at 1.7 and 2.6 times the measured."}, "notes": ["BoltzTraP2 interpolated the bands from 450 irreducible k-points. The sums over the Fermi surface are at 300 K, without spin–orbit coupling. The plasma frequency is Drude's, unscreened. All electrons are taken to have one mean free path λ, which isn't calculated. Correlations that make electrons heavier are left out."], "caution": "The crystal's structure or ground state is in some doubt; see the notes after the results.", "values": {"plasma_frequency_eV": 7.66, "rms_fermi_velocity_1e5_m_per_s": 9.27, "resistivity_times_mean_free_path_1e-16_ohm_m2": 8.04, "lowest_plasma_frequency_eV": 7.3, "highest_plasma_frequency_eV": 7.83, "resistivity_times_mean_free_path_along_best_axis_1e-16_ohm_m2": 7.73, "resistivity_times_mean_free_path_along_worst_axis_1e-16_ohm_m2": 8.74}, "structure": {"cell": {"a": 3.774, "c": 7.631}, "sites": [["Ni", "1a", 0, 0, 0], ["Cu", "1d", 0.5, 0.5, 0.5], ["Cu", "4i", 0, 0.5, 0.2484], ["In", "1b", 0, 0, 0.5], ["In", "1c", 0.5, 0.5, 0]], "relaxed_in": "r²SCAN", "starting_structure": "a calculated one from the Open Quantum Materials Database"}, "ground_state": {"method": "r²SCAN", "program": "dft", "energy_above_hull_meV_per_atom": 82, "magnetic_order": "none"}, "notes_on_the_results": {"notes": ["The plasma frequency is 7.83 eV in the ab plane and 7.30 along c, with a root mean square of 7.66. On their own k-mesh, these sums have 0.35 states per eV and atom at the Fermi level.", "The resistivity times λ is 7.73 × 10⁻¹⁶ Ω m² in the ab plane and 8.74 along c, with a harmonic mean of 8.04.", "The remaining notes are on the crystal's structure and ground state.", "The crystal's relaxation moved far from the starting structure."]}, "run_times": {"this_property": ["r²SCAN single point with band energies, 2 runs (8 atoms, 432 k-points): 23 s (bands at 75 k-points) and 33 s (bands at 175 k-points) on 4 vCPUs (Intel Xeon).", "r²SCAN single point with band energies, 3 runs (8 atoms, 432 k-points): from 15 s (bands at 320 k-points) to 30 s (bands at 450 k-points) on 16 vCPUs (Intel Xeon), summing to 67 s.", "BoltzTraP2, band interpolation and Boltzmann transport, 3 runs (8 atoms, 5 bands): from 13 s (75 irreducible k-points) to 14 s (450 irreducible k-points) on 4 vCPUs (AMD EPYC), summing to 41 s.", "Together these used 24 vCPU-minutes."]}}